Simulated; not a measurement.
{"formula": "YbAl2As2O7", "space_group": "R32", "property": "refractive index and optical absorption", "method": {"name": "r²SCAN by independent particles, moved to HSE06's gap, without excitons, local fields, phonons or spin–orbit coupling", "program": "dft", "known_error": "We have no test on compounds of ytterbium, and in our tests on 54 other crystals with direct gaps over 1.2 eV, it missed the refractive index measured below the gap by 3% on average."}, "notes": ["The onsets share the error of HSE06's gap. In our tests on two compounds of divalent ytterbium, HSE06's gap without spin–orbit coupling was 0.3 and 0.85 eV narrower than the measured one.", "HSE06 puts ytterbium's filled 4f levels too high, so a gap that starts from them is too narrow, and far too narrow with the coupling.", "Coordinates of k are in the reciprocal axes of the conventional cell.", "The remaining notes are on the crystal's structure and ground state.", "r²SCAN binds trivalent Yb too weakly, by about 0.6 eV for each Yb atom beyond its usual error, and divalent YbCl₂ by 0.4, in our tests against measurement.", "r²SCAN puts ytterbium's filled 4f states too high, so the real gap may be much wider than r²SCAN's.", "The ground state's two gaps alone don't show whether spin–orbit coupling has inverted the bands.", "With spin–orbit coupling a gap in r²SCAN is usually too narrow, unless the bands are inverted, so it needn't be nearer the real one than the gap without."], "caution": "Some of these results are doubtful; see the notes after them.", "structure": {"cell": {"a": 5.115, "c": 22.937}, "sites": [["Yb", "3a", 0, 0, 0], ["Al", "6c", 0, 0, 0.4261], ["As", "6c", 0, 0, 0.2289], ["O", "3b", 0, 0, 0.5], ["O", "18f", 0.0135, 0.3861, 0.9353]], "relaxed_in": "r²SCAN", "starting_structure": "a calculated one from the Open Quantum Materials Database"}, "values": {"refractive_index_at_long_wavelengths": 1.88, "electronic_permittivity": 3.55, "refractive_index_at_589_nm": 2.16, "refractive_index_at_589_nm_by_polarisation": {"across c": 2.13, "along c": 2.23}, "birefringence_at_long_wavelengths": 0.032, "birefringence_at_589_nm": 0.099, "abbe_number": null, "onset_of_direct_absorption_at_1_per_μm_eV": 2.28, "onset_above_band_gap_eV": 0.01, "onset_of_direct_absorption_at_10_per_μm_eV": 2.33, "direct_absorption_at_589_nm_per_μm": 0, "efficiency_of_an_ideal_solar_cell_0.5_μm_thick_by_direct_absorption_percent": 16.7}, "ground_state": {"method": "r²SCAN", "program": "dft", "energy_above_hull_meV_per_atom": 110, "magnetic_order": "none"}, "notes_on_the_results": {"notes": ["The shift to HSE06's gap, of 1.91 eV, is probably set by d or f levels. It would then be false for the other transitions, and this spectrum far from the real one.", "Every transition is moved up by 1.91 eV, which makes the least direct gap 2.28 eV, as in HSE06. That is also its band gap, to within 0.02 eV.", "The transition across r²SCAN's least direct gap, at a point near k = (0.31, 0.36, 0.47), is forbidden or nearly so: its Kane energy 2|p|²/m is under 0.01 eV. No transition at that point up to 3.0 eV higher has a mean Kane energy of 1 eV. But absorption is strong just above that gap, so the transition across the least direct gap doesn't describe the edge.", "Up to 9 eV, the mean ε₂, smoothed by 0.1 eV, has peaks of 2.7 at 2.5 eV, 0.49 at 5.1 eV, 0.63 at 5.9 eV and 3.2 at 7.9 eV.", "The mean index doesn't rise from 656 nm to 486, where it is 2.05 and 1.93, so it has no Abbe number.", "Sunlight (AM1.5G) offers 9.4 mA/cm² above the band gap of 2.27 eV, of which a film 500 nm thick on a mirror, with no reflection at its front, absorbs 9.2. With only the radiative loss of a perfect absorber with that gap, a film's efficiency would be 16.7%. That is as uncertain as the absorption near the edge.", "The shift exceeds the gap that it corrects, so the strength of the absorption near the edge is uncertain. r²SCAN misplaces the f levels of Yb, so the transitions from or to them are unreliable.", "Spin–orbit coupling, which is left out, narrows the least direct gap by 0.64 eV, and may move the onsets by as much. The absorption at 589 nm could then be much stronger. A solar cell's efficiency could be far from this one."]}, "run_times": {"this_property": ["HSE06 single point with band energies (12 atoms, 108 k-points, bands at 3 k-points): 1.8 min on 16 vCPUs (Intel Xeon).", "r²SCAN single point with independent-particle optics (12 atoms, 196 k-points, 94 bands, k·p interpolation between the k-points): 68 s on 4 vCPUs (Intel Xeon).", "r²SCAN single point with independent-particle optics (12 atoms, 196 k-points, 1 k-point for the optics, 20 empty bands): 39 s on 4 vCPUs (Intel Xeon).", "Together these used 35 vCPU-minutes."]}}